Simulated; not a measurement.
{"step": "Al(CH3)2Cl* → Al(CH3)2* + Cl*", "covered_by": "chd*, 3 in the cell, or 1.9 a nm²", "abbreviations": {"chd": "1,3-cyclohexadiene, C6H8"}, "face": "RuAl(100)", "about": "Part of a network of reactions for the thermal atomic layer deposition of RuAl on itself. The slab was cut from the crystal at rev-vdW-DF2's lattice (a = 2.993 Å), and is 8.8 Å thick, with its lowest 57% of atoms held and Al outermost. In rev-vdW-DF2 it had the lowest surface energy of 8 endings of 5 low-index faces that aren't polar, each in its smallest cell, at chemical potentials midway between those of the film's equilibria with its two neighbouring solids. In rev-vdW-DF2's tests of this slab with Cl, CO and an adatom, a finer k-mesh than the energies' moved an energy of adsorption by up to 0.02 eV (0.9%), a wider cell (where the site was the same) by 0.02 eV (0.9%), and more held layers by 0.02 eV (1.2%), where the percentages are of those energies' mean size.", "method": "Plane-wave PAW DFT in our DFT code. rev-vdW-DF2 made the structures and vibrations, from starts that learned potentials proposed, and r²SCAN+rVV10, optB88-vdW and RPBE are single points on those structures. optB88-vdW is close kin to rev-vdW-DF2, so their agreement shows little. RPBE has no dispersion, so it binds large fragments too weakly, to the slab and to each other. A star marks what is adsorbed. Energies are electronic, with no zero-point energy unless they say so. PET-MAD ran with D3 dispersion. The slab is Al72Ru54, with its lowest 72 atoms held, in a cell of 1.61 nm² by 25 Å, with a dipole correction. Its k-mesh is 2×2 shifted for structures and 3×3 for energies, which are extrapolated from a Gaussian smearing of 0.2 eV. Each energy had a search for lower electronic states. rev-vdW-DF2's also tested for a magnet, and the other methods have spin only where it found one. In a bond or a structure the slab's atoms are marked (s) and the layer's (l), and z is from the slab's highest atom under the layer alone. Atoms count as bonded within 1.22 times the sum of their covalent radii plus 0.1 Å, and hollows of different stacking aren't told apart. Wavenumbers are with the slab held still, so by the reduced mass the stretch of a bond to one of its atoms is too low, by up to about half where that atom is much the lighter. The layer is held still too, so the stretch of a heavy atom's bond to one of its light atoms can be several times too low. The layer's copies are spectators, and whatever the equation names is added to them. Every structure has that same count, which stay whole on the slab but are arranged anew, and its energy is taken against the layer alone, as its own search arranged it, which needn't be the lowest way. What is added can squeeze the spectators into the rest of a small cell, which can cost more than on a wide face at this coverage. Only a metal atom that is added, bare or in a complex, may bond to spectators, and not if one of its ligands is their like. Any other bond to one counts as another species, and so as another step. Whether such a layer would form, or last at a process's temperature, isn't tested here. Each reactant and product is at its lowest found, in a cell of its own with the whole layer. But Al(CH3)2Cl* was sought by landing the free molecule, so a lower form may lie behind a barrier. A path may pass through such a form, and the values still count from the given one.", "the_layer_alone_in_rev-vdW-DF2": {"copies_by_their_bonds": {"C to 1 Al (×4)": 2, "C to 1 Al (×3)": 1}}, "search": "The learned potential PET-MAD began 18 scans and 40 guesses with the bonds half made, tried tops in 80 further arrangements of the spectators, and refined the lowest. DFT tried 3 of its lowest paths, and a lower one may exist. Moves between sites, of the spectators too, are taken to be faster than the step.", "known_errors": ["Against 15 barriers of small molecules on Ru, Rh, Ir and NiAl, derived from measurements (three are those of functionals that match molecular beams, one of them RPBE), the mean absolute error was 0.41 eV (46% of the mean size) in rev-vdW-DF2, 0.50 (55%) in r²SCAN+rVV10, 0.35 (39%) in optB88-vdW and 0.16 (18%) in RPBE. On average rev-vdW-DF2 put the 7 from the gas 0.56 eV (77%) too low, the 5 splittings on the surface 0.29 eV (31%) too low and the 3 recombinations 0.28 eV (22%) too high. In rev-vdW-DF2, 29 differences between them of over 0.2 eV (0.87 on average) were 58% off, and 86% had the right sign. So rev-vdW-DF2 missed our pass mark (0.2 eV and 25%, with differences under 50% off and 85% right in sign). RPBE met it. Trends between faces are barely tested. No measured case had a halogen, a precursor or a large ligand, or was on Mo or a silicide.", "In all 26 whole reactions that were checked against tabulated enthalpies (of metal halides, carbonyls and RuO₄), all four methods put the way from the gaseous precursor to the film too far uphill, by a mean 1.6 to 1.9 eV a molecule (47% to 57% of the mean size). Their spread doesn't show this error, and how it's shared among the steps is unknown.", "That check is of clean faces. Among spectators only two values were checked, water's binding among O on Ru and CO's barrier to burning among O on Rh (with 0.44 of a layer, against the measured 0.5), and the mean absolute error was 0.18 eV (20% of the mean size) in rev-vdW-DF2, 0.33 (37%) in r²SCAN+rVV10, 0.18 (21%) in optB88-vdW and 0.27 (30%) in RPBE. These are too few for a pass.", "A lower arrangement may exist. A fragment that is no step's reactant has seldom had such a start.", "Of 161 random states and tops on covered faces, a search twice as long from another seed found one lower by over 0.1 eV for 29 (18%), by 1.12 eV at most, and only a higher one for 25. It found one for 1 of the 2 that had none.", "In 14 random cases with no spin in the narrower cells, VASP's r²SCAN+rVV10 gave the saddles' heights over their two ends within 0.008 eV of this program's on average (1.0% of their mean size), and 0.04 eV at worst."], "outcome": "The top is a saddle that was converged on DFT's forces, with a negative curvature along its mode. DFT relaxations from its two sides gave the structures before and after it. Those could stop at 0.05 eV/Å, so either may be a shelf and no true minimum.", "top_above_the_reactants_eV": {"covered": {"rev-vdW-DF2": 0.56, "r²SCAN+rVV10": 0.69, "optB88-vdW": 0.53, "RPBE": 0.49, "range": "0.20 eV, 35% of their mean size (0.16 eV without RPBE)"}, "clean": {"rev-vdW-DF2": 0.54, "r²SCAN+rVV10": 0.67, "optB88-vdW": 0.51, "RPBE": 0.46}}, "top_above_the_free_molecule_eV": {"covered": {"rev-vdW-DF2": -1.27, "r²SCAN+rVV10": -1.34, "optB88-vdW": -1.34, "RPBE": 0.0, "range": "1.34 eV, 136% of their mean size (0.07 eV without RPBE)", "signs": "too near zero to tell"}, "clean": {"rev-vdW-DF2": -1.24, "r²SCAN+rVV10": -1.28, "optB88-vdW": -1.28, "RPBE": -0.42}}, "rise_of_the_top_from_the_clean_face_eV": {"rev-vdW-DF2": -0.03, "r²SCAN+rVV10": -0.06, "optB88-vdW": -0.06, "RPBE": 0.42, "range": "0.48 eV, 337% of their mean size (0.03 eV without RPBE)", "signs": "differ, but only by RPBE's"}, "entrance": "PET-MAD pressed the molecule through the layer onto the slab and lifted it off in several ways, and DFT relaxed only the highest point of the lowest one or two, with the height of its centre held and springs that keep its bonds from stretching far, which can raise it. A point whose layer then moved by over 0.8 Å is passed over, so the easiest way in may be lower. It lay 4.3 Å from the slab, and at -0.29 eV against the free molecule in rev-vdW-DF2. So no clear barrier over the gas was seen, but the potential may hide one further in.", "rates": {"about": "By transition-state theory, at kT/h over the highest in free energy of the top and the two sides, with no tunnelling, diffusion or count of equivalent paths. Where two fragments meet, a constant is per site, and is to be multiplied by both coverages. The adsorbate's atoms vibrate harmonically on a rigid slab, with imaginary modes and those under 50 cm⁻¹ raised to that, which understates the entropy of what is loosely bound. They leave out the layer's own vibrations and the entropy of its arrangements. The products apart have no energy here, so no rise to them is counted.", "°C": [200, 300, 400], "forward": {"rev-vdW-DF2_zero_point_change_to_the_top_eV": -0.02, "rev-vdW-DF2_prefactor_over_the_top_at_300_°C_per_s": "6.4e+12", "log10_rate_constant_per_s": {"rev-vdW-DF2": [7.1, 8.1, 8.8], "r²SCAN+rVV10": [5.6, 6.9, 7.8], "optB88-vdW": [7.3, 8.3, 9.0], "RPBE": [7.8, 8.7, 9.4], "range": [2.2, 1.8, 1.6], "range_without_RPBE": [1.7, 1.4, 1.2]}}, "from_the_gas": {"about": "Of an ideal gas that is trapped at every collision, and then either leaves or takes this step, on 15 sites a nm². It assumes a free way to where the path begins, which may be a ready hole in the layer, so the real chance may be orders of magnitude lower.", "collisions_per_site_and_s_at_10_Pa": [8400.0, 7600.0, 7000.0], "log10_chance_per_collision_if_the_way_in_is_free": {"rev-vdW-DF2": [0.0, 0.0, 0.0], "r²SCAN+rVV10": [0.0, 0.0, 0.0], "optB88-vdW": [0.0, 0.0, 0.0], "RPBE": [-6.6, -6.4, -6.3], "range": [6.6, 6.4, 6.3], "range_without_RPBE": [0.0, 0.0, 0.0]}}}, "in_rev-vdW-DF2": {"apart": {"Al(CH3)2Cl*": "Al to 4 Al and 1 Ru; C to 1 Al; Cl to 1 Al", "Al(CH3)2*": "Al to 4 Al and 1 Ru; C to 1 Al"}, "along_the_path": {"before": {"eV_against_the_top_on_the_structures_mesh": -0.55, "parting_Al1–Cl10_Å": 2.36, "bonded": "Al to 4 Al and 1 Ru; C to 1 Al; Cl to 1 Al"}, "top": {"eV_against_the_top_on_the_structures_mesh": 0.0, "parting_Al1–Cl10_Å": 3.53, "bonded": "Al to 4 Al and 1 Ru; C to 1 Al; Cl to 2 Al"}, "after": {"eV_against_the_top_on_the_structures_mesh": -0.11, "parting_Al1–Cl10_Å": 4.62, "bonded": "Al to 4 Al and 1 Ru; C to 1 Al; Cl to 1 Al"}}, "at_the_top": {"bonds_to_the_slab_Å": {"Al1–Ru(s)": [2.49], "Al1–Al(s)": [2.63, 2.81, 2.86, 2.95], "C2–Al(s)": [2.4], "Cl10–Al(s)": [2.44, 2.67]}, "own_bonds_Å": {"Al1–C2": 2.05, "Al1–C6": 1.98}, "bader_charge_e": -0.41, "bader_charges_e": {"Al1": 1.99, "C2": -0.84, "C6": -0.71, "Cl10": -0.84}, "work_function_eV": {"the_layer_alone": 3.58, "with_it": 3.74}, "wavenumbers_cm-1": "19i 70 80 127 132 164 171 180 194 207 236 270 504 552 586 611 620 672 1171 1207 1367 1385 1389 1397 2900 2909 2952 2975 2985 3001", "to_the_nearest_spectators_Å": ["H4–H(l) 2.01", "H3–H(l) 2.25", "Cl10–H(l) 2.41"], "structure_Å": "Al1 0.00 0.00 1.39; C2 1.86 -0.09 2.25; H3 1.82 -1.07 2.75; H4 2.92 0.01 1.92; H5 1.75 0.71 3.00; C6 -1.27 -0.10 2.91; H7 -0.90 -0.80 3.68; H8 -1.39 0.88 3.39; H9 -2.28 -0.46 2.62; Cl10 1.26 3.25 1.94; Ru(s) -0.13 0.08 -1.09; Al(s) -0.13 -2.24 -0.30; Al(s) -0.11 2.38 -0.18; Al(s) 2.15 0.05 -0.13; Al(s) -2.42 0.06 -0.30; Al(s) 1.95 4.23 -0.19; H(l) 4.55 0.67 2.88; H(l) 2.45 -3.17 3.28; H(l) 0.00 5.28 2.29"}}, "notes": ["Some of the clean face's values are from a cell of another width."], "doubts": ["Some of these results are doubtful; see the notes after them."], "notes_on_the_results": {"doubts": ["Al(CH3)2* had the program's warning on its electronic state: density in vacuum."]}, "run_times": ["a search for a fragment's layers with the learned potential PET-MAD (252 atoms): 9,763 s on 16 vCPUs (AMD EPYC).", "anneals by molecular dynamics, and relaxations with a learned potential, and not DFT (168 atoms): 52 s on one shared H100.", "relaxations with a learned potential, and not DFT (168 atoms): 2 s on one shared H100.", "rev-vdW-DF2 relaxation of a slab in our DFT code, 4 runs (168 atoms): 242 to 292 s each on 16 vCPUs (AMD EPYC).", "rev-vdW-DF2 single point on a slab in our DFT code, with a search for lower electronic states, 4 runs (168 to 178 atoms): 141 to 408 s each on 16 vCPUs (AMD EPYC, Intel Xeon).", "a search for a fragment's poses with the learned potential PET-MAD (136 atoms): 870 s on 16 vCPUs (AMD EPYC).", "a search for a step's saddles with the learned potential PET-MAD, 2 runs (136 to 178 atoms): 2,545 to 2,822 s each on 16 vCPUs (AMD EPYC, Intel Xeon).", "a search for a fragment's poses among spectators with the learned potential PET-MAD (178 atoms): 2,220 s on 16 vCPUs (Intel Xeon).", "rev-vdW-DF2 search for a saddle and its ends in our DFT code, with the learned potential PET-MAD choosing the steps (178 atoms): 2,026 s on 16 vCPUs (Intel Xeon).", "r²SCAN+rVV10 single point on a slab in our DFT code, with a search for lower electronic states, 2 runs (168 to 178 atoms): 221 to 503 s each on 16 vCPUs (AMD EPYC, Intel Xeon).", "optB88-vdW single point on a slab in our DFT code, with a search for lower electronic states, 2 runs (168 to 178 atoms): 227 to 229 s each on 16 vCPUs (Intel Xeon).", "RPBE single point on a slab in our DFT code, with a search for lower electronic states, 2 runs (168 to 178 atoms): 90 to 109 s each on 16 vCPUs (Intel Xeon).", "rev-vdW-DF2 force constants of an adsorbate by finite differences in our DFT code, 2 runs (178 atoms): 780 to 2,717 s each on 16 vCPUs (AMD EPYC, Intel Xeon)."]}